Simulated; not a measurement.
{"formula": "NbW14Mo", "space_group": "Cmmm", "property": "Bader charges", "method": {"name": "r²SCAN, with Bader's analysis of the density", "program": "our DFT code", "known_error": "In our tests on over 100 crystals, our DFT code's and VASP's mean charges of an element differed by 0.01 e in the median, and by about 0.3 e at most, in perchlorates, where our DFT code's match a calculation with all the electrons."}, "notes": ["Sites are numbered by element in the order of the structure's list, and are given only where an element's atoms differ by 0.05 e or more.", "A Bader charge is not an oxidation state: in a salt it's usually smaller, and in an alloy it also counts how the atoms share the space.", "Our own script averages the atoms' charges, and gives any maximum of the density on a bond between two like atoms of a non-metal or metalloid to those atoms.", "Electrons between the atoms, as in an electride, count as an atom's unless the density has a maximum there.", "The values leave out spin–orbit coupling."], "values": {"mean_charges_e": {"Nb": 0.82, "W": -0.07, "Mo": 0.1}, "charges_of_unlike_sites_e": {"W1": 0.02, "W2": -0.01, "W3": -0.16, "W4": -0.01, "W5": -0.06, "W6": -0.09}, "mean_basin_volumes_Å3": {"Nb": 13.3, "W": 16.3, "Mo": 15.1}}, "structure": {"cell": {"a": 6.347, "b": 8.978, "c": 8.98}, "sites": [["Nb", "2a", 0, 0, 0], ["W", "2c", 0.5, 0, 0.5], ["W", "2d", 0, 0, 0.5], ["W", "4e", 0.25, 0.25, 0], ["W", "4f", 0.25, 0.25, 0.5], ["W", "8n", 0, 0.25, 0.2507], ["W", "8o", 0.2511, 0, 0.2517], ["Mo", "2b", 0.5, 0, 0]], "relaxed_in": "r²SCAN", "starting_structure": "a calculated one from the Alexandria database"}, "ground_state": {"method": "r²SCAN", "program": "our DFT code", "energy_above_hull_meV_per_atom": 4, "magnetic_order": "none"}, "run_times": {"this_property": ["Our DFT code, r²SCAN single point with Bader charges (16 atoms, 864 k-points): 26 s on 16 vCPUs (AMD EPYC)."]}}